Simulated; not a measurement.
{"property": "capture of carriers at a defect's level", "host": "4H-SiC", "formula": "SiC", "space_group": "P6_3mc", "defect": "Be on a site of Si next to an interstitial F", "symbol": "Be_Si–F_i", "level": "(0/-1)", "lies_on": "the hexagonal site of Si", "series": ["Capture at the levels of Be_Si–F_i in 4H-SiC", "Capture at the (0/-1) level of Be_Si in 4H-SiC, alone and with a neighbouring defect", "Capture at the (0/-1) level of F_i in 4H-SiC, alone and with a neighbouring defect"], "method": "Every value is calculated by DFT, and not measured, in our plane-wave PAW DFT code. Each is under its method's name: the screened hybrid HSE06; DD-r²SCAN, which is r²SCAN with a share of 1/ε∞ = 0.151 of unscreened exact exchange; the middle-range hybrid HISS; or plain r²SCAN, whose gap is too narrow. The cell has 160 sites, on r²SCAN's lattice, with a shifted 2×2×2 k-mesh and smooth cutoffs centred on 510 eV (HSE06 and HISS) and 570 eV (DD-r²SCAN and r²SCAN). Each charge's start came from a search of many sites, shapes and spins in r²SCAN and HSE06, on an earlier build. HSE06 relaxed those starts. To find two states that a downhill path joins, one charge's structure is then given the other charge and relaxed. Each method relaxed both states at those spins, and followed each along the line through the minima, with closed shells kept unpolarised. Lower electronic states were searched for at both minima's structures, and not at the other points. The points take a looser SCF tolerance than the default, which moved a test's energy by under 0.2 meV. Where the carrier leaves its orbital on the defect, the difference of the two curves is extended as a straight line. Levels have Kumagai and Oba's correction (Phys. Rev. B 89, 195205), and count from that method's own band edges. The ions beyond the cell are added, as a second vibration that a point charge displaces, to the relaxation energies, Huang–Rhys factors, light, barriers and cross-sections. Cross-sections follow Alkauskas, Yan and Van de Walle (Phys. Rev. B 90, 075202), on each method's anharmonic curves. All take HSE06's electron–phonon coupling with the bands within 26 meV of the edge, uncorrected for the cell's charge, and a point charge's Sommerfeld factor at HSE06's harmonic mean mass. That analysis is by our own code. There is no spin–orbit coupling, dispersion term, vibrational entropy or narrowing of the gap by vibrations.", "lab_check": {"result": "This kind missed most of the marks that were set before it was compared with measurements. Only its levels passed. The figures are HSE06's, mostly for Si, Ge and GaN, and no gate oxide or silicon nitride was checked.", "levels": "Passed in HSE06 and DD-r²SCAN, and missed in the other two. 55 of 57 were found, and missed by 0.13 eV on average (10% of the gap), and by up to 0.67. DD-r²SCAN's missed by 0.13, HISS's by 0.18 and r²SCAN's by 0.28. Differences within a host missed by 0.14 eV, which is 90% of their mean size, though those over 0.2 eV had the right sign in 93% of pairs. The only three in oxides (Ga₂O₃ and ZnO) were all about 0.4 eV too shallow (34 to 71% of their depth). HSE06's gaps of GaN and AlN are 8% too narrow, and the other hybrids' 5 to 16% too wide. Oxides' gaps may be further off.", "relaxation_energies": "Missed. 20 were too large by 0.17 eV on average (53% of the measured mean), as an offset and not a factor, and the other hybrids' were larger still. In GaN about 0.07 eV of that comes from how the measured ones are defined. Changes within a host were good to 28%, and those over 0.1 eV had the right sign in 96% of pairs. Ten phonon energies were 37% too low, largely as they leave out the ions beyond the cell.", "light": "Missed. All 16 energies were too low, by 0.45 eV on average (17%; DD-r²SCAN's missed by 12% and HISS's by 11%) and by up to 1.3 in ZnO, though changes over 0.2 eV within a host all had the right sign. Ten widths in GaN were within 11% on average, but their order was unreliable.", "cross_sections": "Missed badly. 30 of 44 got a value. The 16 that release under three times their relaxation energy were off by a median factor of 10, and by up to 10⁵. The other 14 were off by a median factor of about 6,000, and by up to 10¹⁰ or more, nearly all too low, as were all 7 at attractive centres.", "barriers": "Missed. The cross-sections' own had a value for only 11, which missed by 0.02 eV on average, or as much as their size. Of the 16 classical barriers on the curves, 8 were under 0.1 eV, and the rest were 0.12 to 2.3 eV. So a high barrier or a small cross-section here doesn't show that the real capture is slow."}, "known_error": "A random sample, of 69 levels of 25 defects, was repeated in HSE06 in a cell about twice as large, at one k-point. In gaps over 2 eV the levels moved by 0.3% of the gap on average, the relaxation energies by 1.5% of their mean and the barriers by 5% of theirs. In narrower gaps those were 1.3%, 7% and 27%, the last mostly in a few cases. Cross-sections typically moved under twofold, but at worst by over 10⁵ (in Ge). By the later, fuller set of those repeats, about one in nine distances between the minima, and one in seven Huang–Rhys factors, moved by 10% or more. Searching 26 crossings in all coordinates changed their barriers by about 20% of their mean, and lowered 5 by over 0.1 eV. In a small cell, VASP's HSE06 repeated 172 sums of the two relaxation energies to 0.3% of their mean in the wider gaps, and to 0.5% in the narrower. In one more it ended in another electronic state, and was 55% higher. A barrier that rests on an extended curve is rough. Searching 61 defects again, with three times the random moves, found a lower state at 7 of their 183 stable charges (4%).", "definitions": "Q is the mass-weighted distance along the straight line from the higher charge's minimum (x = 0) to the lower's (x = 1). A charge's relaxation energy is its energy at the other's structure above its own minimum. Its phonon energy is from the cell's curvature along Q about that minimum, and its Huang–Rhys factor counts the phonons in its relaxation. A barrier on the curves is the least classical energy at which the two states meet, with the carrier at its band's edge. Tunnelling or a crossing off the line can make a real activation energy far lower, and a repulsive centre's field adds to it. Marcus's is (released − λ)²/4λ, for the mean relaxation energy λ, where the two are within twofold. A capture is inverted if it releases more than the final charge's relaxation energy. Light's energies are vertical ones, between the level and that band's edge. They're given where they lie in the gap and both charges keep the carrier on the defect, and don't show that it glows. A width is at half height, for a Gaussian. It takes one vibration along the line for all those in the cell, and so is narrower than they would give wherever soft and stiff ones both take part. A cross-section is for direct capture by many phonons alone, into one final structure, and is the coefficient over √(3kT/m), with the density-of-states mass. It leaves out capture through excited or hydrogen-like states, other vibrations, Auger capture and light, so a real one can be far larger. The carrier is taken to be in its band, though many oxides trap holes by themselves. A host's atom between the sites, with an empty site beside it, has sometimes just swung aside by about 1 Å, with its bonds whole. A small v is a vacancy.", "notes_with_values_in_HSE06_unless_they_name_another_method": ["Some of these results are doubtful; see the notes after them."], "band_gap_eV": {"HSE06": 3.14, "DD-r²SCAN": 3.5, "HISS": 3.68, "r²SCAN": 2.61}, "level_above_valence_band_eV": {"HSE06": 1.0, "DD-r²SCAN": 1.23, "HISS": 1.39, "r²SCAN": 0.72}, "distance_between_the_minima_u½Å": {"HSE06": 1.86, "DD-r²SCAN": 1.92, "HISS": 1.97, "r²SCAN": 1.85}, "longest_move_of_an_atom_Å": {"HSE06": 0.4, "DD-r²SCAN": 0.41, "HISS": 0.43, "r²SCAN": 0.4}, "part_of_each_relaxation_energy_from_ions_beyond_the_cell_eV": 0.09, "states": [{"charge": 0, "net_spin_μB": 1, "structure_in_HSE06": "One Be lies 0.58 Å from a 4-fold site of Si, with 1 F at 1.52 Å and 2 C at 1.70 to 1.71 Å. One F lies 0.95 Å from a 4-fold site of Si, with 1 C at 1.48 Å and 1 Be at 1.52 Å. Those two atoms are 1.52 Å apart.", "relaxation_energy_eV": {"HSE06": 0.75, "DD-r²SCAN": 0.83, "HISS": 0.99, "r²SCAN": 0.59}, "phonon_energy_meV": {"HSE06": 42, "DD-r²SCAN": 43, "HISS": 45, "r²SCAN": 40}, "Huang_Rhys_factor": {"HSE06": 17.0, "DD-r²SCAN": 18.0, "HISS": 21.0, "r²SCAN": 13.0}}, {"charge": -1, "net_spin_μB": 0, "structure_in_HSE06": "One Be lies 0.53 Å from a 4-fold site of Si, with 1 F at 1.54 Å and 3 C at 1.81 to 1.87 Å. One F lies 0.99 Å from a 4-fold site of C, with 1 C at 1.42 Å and 1 Be at 1.54 Å. Those two atoms are 1.54 Å apart.", "relaxation_energy_eV": {"HSE06": 1.05, "DD-r²SCAN": 1.08, "HISS": 1.17, "r²SCAN": 0.98}, "phonon_energy_meV": {"HSE06": 65, "DD-r²SCAN": 64, "HISS": 66, "r²SCAN": 63}, "Huang_Rhys_factor": {"HSE06": 16.0, "DD-r²SCAN": 16.0, "HISS": 17.0, "r²SCAN": 15.0}}], "electron_capture": {"reaction": "Be_Si–F_i(0) + e⁻ → Be_Si–F_i(-1)", "centre": "neutral", "energy_released_eV": {"HSE06": 2.14, "DD-r²SCAN": 2.27, "HISS": 2.29, "r²SCAN": 1.89}, "Marcus's_barrier_eV": {"HSE06": 0.42, "DD-r²SCAN": 0.46, "HISS": 0.34, "r²SCAN": 0.39}, "emitted_light_eV": {"HSE06": 1.09, "DD-r²SCAN": 1.19, "HISS": 1.12, "r²SCAN": 0.91}, "its_width_at_0_K_eV": {"HSE06": 0.5, "DD-r²SCAN": 0.49, "HISS": 0.51, "r²SCAN": 0.47}, "absorbed_light_that_frees_the_carrier_eV": {"HSE06": 2.89, "DD-r²SCAN": 3.1, "HISS": 3.28, "r²SCAN": 2.48}, "direct_multiphonon_cross_section_at_300_K_cm²": {"HSE06": 2.1e-20, "DD-r²SCAN": 3.5e-21, "HISS": 1.7e-20, "r²SCAN": 1.3e-19}, "its_range_among_the_hybrids_in_decades": 0.8, "in_HSE06": {"coupling_eV_per_u½Å": 0.0047, "coupling_taken_at": "Be_Si–F_i(-1)", "Sommerfeld_factor_at_300_K": 1.0, "coefficient_at_300_K_cm³_per_s": 4.1e-13, "cross_section_cm²": {"150 K": 9.8e-21, "450 K": 5.5e-20}, "its_activation_energy_near_300_K_eV": 0.05}}, "hole_capture": {"reaction": "Be_Si–F_i(-1) + h⁺ → Be_Si–F_i(0)", "centre": "attractive", "energy_released_eV": {"HSE06": 1.0, "DD-r²SCAN": 1.23, "HISS": 1.39, "r²SCAN": 0.72}, "barrier_rests_on_an_extended_curve_in": "HSE06, DD-r²SCAN, HISS and r²SCAN", "barrier_on_the_curves_eV": {"HSE06": 0.05, "HISS": 0.08, "r²SCAN": 0.0}, "Marcus's_barrier_eV": {"HSE06": 0.0, "DD-r²SCAN": 0.02, "HISS": 0.02, "r²SCAN": 0.0}, "emitted_light_eV": {"HSE06": 0.25, "DD-r²SCAN": 0.4, "HISS": 0.4, "r²SCAN": 0.12}, "absorbed_light_that_frees_the_carrier_eV": {"HSE06": 2.05, "DD-r²SCAN": 2.31, "HISS": 2.56, "r²SCAN": 1.7}, "doubts_on_the_cross_section": "A value over 2.6e-14 cm² passes what s-wave scattering allows at 300 K, so it only shows that the capture is very fast.", "direct_multiphonon_cross_section_at_300_K_cm²": {"HSE06": 2.6e-13, "DD-r²SCAN": 9.1e-14, "HISS": 1.3e-13, "r²SCAN": 5.8e-13}, "its_range_among_the_hybrids_in_decades": 0.5, "in_HSE06": {"coupling_eV_per_u½Å": 0.06, "coupling_taken_at": "Be_Si–F_i(0)", "Sommerfeld_factor_at_300_K": 13.0, "coefficient_at_300_K_cm³_per_s": 2.4e-06, "cross_section_cm²": {"150 K": 5e-13, "450 K": 1.9e-13}, "its_activation_energy_near_300_K_eV": -0.02}}, "agreement_between_methods": {"the_level_lies": {"in the gap's lower half": "HSE06, DD-r²SCAN, HISS and r²SCAN"}, "the_lower_barrier_on_the_curves_is": {"the hole's": "HSE06, DD-r²SCAN, HISS and r²SCAN"}, "the_electron's_capture_is": {"inverted": "HSE06, DD-r²SCAN, HISS and r²SCAN"}, "the_hole's_capture_is": {"inverted": "HSE06, DD-r²SCAN, HISS and r²SCAN"}, "range_of_λ_among_the_hybrids_as_percent_of_its_mean": 18}, "atoms_in_HSE06": {"orbital_that_takes_the_carrier": "By Löwdin's projections at x = 0.5 and one k-point, which can make like atoms differ, it has 57% on C4 (mostly p) and 7% on C6 (mostly p), and 6% on the half of the atoms that is furthest from the defect.", "bonds_and_near_distances_that_change_most_Å_from_0_to_-1": ["C4–Be1 2.466 → 1.872", "C3–Be1 1.705 → 1.817", "C2–Be1 1.704 → 1.814", "C1–F1 1.477 → 1.424", "Si3–C4 1.836 → 1.796", "Si2–C5 1.908 → 1.940"], "columns": "atom | place at x = 0, in Å from the defect's middle | move to x = 1, in Å | moments at x = 0 and 1, in μB | Bader charges likewise", "nearest_atoms": ["F1 | 0.00 -0.41 0.64 | 0.01 0.09 0.12 | 0.04 0.00 | -0.79 -0.80", "Be1 | 0.00 0.41 -0.64 | 0.00 -0.38 -0.10 | 0.04 0.00 | 1.69 1.67", "C1 | 0.00 -0.01 2.06 | 0.00 0.04 0.08 | 0.01 0.00 | -1.58 -1.55", "C2 | -1.59 0.96 -0.91 | 0.02 -0.03 0.00 | 0.02 0.00 | -2.92 -2.89", "C3 | 1.59 0.97 -0.91 | -0.02 -0.04 0.00 | 0.02 0.00 | -2.92 -2.89", "C4 | 0.00 -2.03 -0.99 | 0.00 0.20 0.00 | 0.53 0.00 | -2.27 -2.85", "Si1 | 0.00 -1.84 2.47 | 0.00 0.02 0.01 | 0.00 0.00 | 2.88 2.88", "Si2 | 1.55 -2.67 -0.20 | -0.06 0.05 -0.04 | 0.04 0.00 | 2.86 2.84", "C5 | 1.52 -2.64 1.71 | -0.01 0.02 -0.01 | 0.00 0.00 | -2.84 -2.83", "Si3 | 0.00 -1.75 -2.80 | 0.00 -0.03 0.02 | 0.05 0.00 | 2.88 2.89", "C6 | 0.00 -3.55 -3.38 | 0.00 -0.01 -0.03 | 0.05 0.00 | -2.83 -2.88"]}, "curves_in_HSE06": {"columns": "x | Q in u½Å | the cell's energy in eV above its own minimum, of Be_Si–F_i(0) | of Be_Si–F_i(-1). Brackets mark a point that the curve leaves out, as one charge's electrons are changing their state there or before it, and a dash one that wasn't obtained.", "points": ["-1.73 | -3.21 | 2.582 | 5.116", "-1.28 | -2.38 | 1.401 | 3.728", "-0.87 | -1.61 | 0.621 | 2.640", "-0.45 | -0.84 | 0.160 | 1.744", "0.00 | 0.00 | 0.000 | 0.961", "0.25 | 0.46 | 0.043 | 0.606", "0.50 | 0.93 | 0.168 | 0.308", "0.75 | 1.39 | 0.375 | 0.090", "1.00 | 1.86 | 0.665 | 0.000", "1.33 | 2.46 | (0.948) | 0.230", "1.51 | 2.80 | – | 0.648", "1.70 | 3.15 | – | 1.463", "1.87 | 3.47 | – | 2.676"]}, "host_crystal": {"primitive_cell_Å": ["3.0779 0.0000 0.0000", "-1.5390 2.6655 0.0000", "0.0000 0.0000 10.0772"], "supercell_matrix": [[0, 4, 0], [2, -1, -1], [-5, -2, 0]], "nearest_image_Å": 12.3, "means_over_directions_in_r²SCAN": {"optical_permittivity": 6.64, "static_permittivity": 10.0, "mean_longitudinal_optical_phonon_meV": 121}, "masses_of_one_band_and_valley_in_HSE06": {"electron": {"density_of_states": 0.35, "harmonic_mean": 0.34}, "hole": {"density_of_states": 1.6, "harmonic_mean": 0.68}}}, "notes_on_the_results": {"notes_with_values_in_HSE06_unless_they_name_another_method": ["In r²SCAN the relaxation energy of Be_Si–F_i(0) is from a calculated point that the curves leave out, where the carrier has partly spread. The extended curve passes above it, at 0.66 eV, since the spreading lowers that point and the extension can overshoot, so the hole's barrier is rough."]}, "run_times": ["HSE06 relaxation and search for lower electronic states in our DFT code, 3 runs (161 atoms): 28 to 30 s each on one H100.", "HSE06 in our DFT code: both charges' relaxations, the points of both curves, and the searches for lower electronic states (161 atoms): 202 s on one H100.", "HSE06 relaxation of the perfect supercell, and band edges in the primitive cell, in our DFT code (160 atoms): 17 s on one H200.", "HSE06 electron–phonon couplings with the band edges in our DFT code (161 atoms): 149 s on one H100.", "DD-r²SCAN in our DFT code: both charges' relaxations, the points of both curves, and the searches for lower electronic states (161 atoms): 273 s on one H100.", "DD-r²SCAN relaxation of the perfect supercell, and band edges in the primitive cell, in our DFT code (160 atoms): 17 s on one H200.", "HISS in our DFT code: both charges' relaxations, the points of both curves, and the searches for lower electronic states (161 atoms): 236 s on one H100.", "HISS relaxation of the perfect supercell, and band edges in the primitive cell, in our DFT code (160 atoms): 24 s on one H200.", "r²SCAN in our DFT code: both charges' relaxations, the points of both curves, and the searches for lower electronic states (161 atoms): 1,354 s on 32 vCPUs (AMD EPYC 9755).", "r²SCAN relaxation of the perfect supercell, and band edges in the primitive cell, in our DFT code (160 atoms): 28 s on 32 vCPUs (AMD EPYC)."]}